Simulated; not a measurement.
{"material": "amorphous Ge₁₄S₄₇Se₂₃Te₁₆", "nominal_atomic_percent": {"Ge": 14.0, "S": 47.0, "Se": 23.0, "Te": 16.0}, "how_its_cells_were_made": "A learned potential (a NEP) cooled 6 melts of about 100 atoms (starting temperature 1200 K) at 0.7 K/ps, under 0.3 GPa, and another, PET-MAD, annealed them. VASP, in r²SCAN+rVV10 without spin, then relaxed each glass's atoms and volume at 0 K. The melts were cooled under a load, which was chosen to bring six trial glasses near their measured densities. So fast a quench leaves more disorder than a real glass has, and the composition may really crystallise or unmix.", "cells": 6, "density": {"method": "The volume that VASP's r²SCAN+rVV10 gave after the learned potential's quench.", "known_error": "It was about 4% under the measured density in 32 chalcogenide glasses and films.", "g_per_cm3": 3.63}, "thermal_conductivity": {"method": "Calculated by the harmonic theory of Allen and Feldman, in r²SCAN+rVV10 without spin, by our plane-wave PAW DFT code. That relaxed each cell's atoms again at its volume, to 0.003 eV/Å, and found its force constants by perturbation theory, at 300 eV and Γ. They were interpolated to 4×4×4 wavevectors, with the long-ranged forces of the Born charges. Those forces are left out in cells 1 and 6, where the filled and empty levels at that k-point, which may be a defect's, lie within 0.5 eV, and the levels there are smeared by 0.05 eV. A mode's diffusivity sums its couplings to the others by the heat flux, and we gave that sum's delta function a Gaussian's standard deviation of 0.47 to 0.49 meV, which is four spacings of the lower half of the modes. The modes have Bose–Einstein statistics, and the structure is frozen at every temperature. Anharmonicity, the long free paths of sound waves, any electrons' heat and a film's interfaces are left out.", "known_error": "It usually reads low, and it failed its check on changes. For about 35 chalcogenide glasses and films at room temperature, it gave a median of about 0.75 of the measured value, and 0.6 to 1.15 for eight in ten. Most bulk selenides read about 0.7, as did Ge₂Sb₂Te₅, the best-measured film, while one laboratory's films and two Te-rich glasses mostly read high. It followed the changes among bulk Ge–Ga–Se glasses, but among like tellurides it did worse than assuming none. Other temperatures are unchecked, and many such glasses soften or crystallise below 600 K.", "numerical_tests": "In tests on about ten chalcogenide cells, another k-point moved the value at 300 K by up to 4%, and the recommended 500 eV by about 1% at most. Leaving out the Born charges' forces lowered it by 2 to 6%. VASP's force constants, with our own sum, gave 7% more in one cell. Twice the atoms moved GeSe₂'s by −1 ± 3%.", "cautions": ["Some of these results are doubtful; see the notes after them."], "at_300_k_w_per_m_k": 0.136, "its_standard_error_over_the_cells": 0.002, "by_cell_at_300_k_w_per_m_k": {"1": 0.139, "2": 0.145, "3": 0.136, "4": 0.137, "5": 0.133, "6": 0.129}, "thermal_diffusivity_at_300_k_mm2_per_s": 0.105, "by_temperature_w_per_m_k": {"100 K": 0.123, "150 K": 0.13, "200 K": 0.134, "250 K": 0.135, "300 K": 0.136, "400 K": 0.138, "500 K": 0.138, "600 K": 0.138}, "notes_on_the_results": {"cautions": ["In cell 1, some interpolated modes away from Γ are imaginary, and are left out."]}}, "minimum_thermal_conductivity": {"method": "Cahill and Pohl's formula, for comparison, with the speeds of sound from Voigt's averages of VASP's r²SCAN+rVV10 elastic constants. For those a learned potential proposed how the ions follow a strain.", "known_error": "It reads high. For about 35 chalcogenides, the value at 300 K was a median 1.3 times the measured one, and 1.1 to 2.1 for eight in ten. Such cells' Young's moduli average about 14% under the measured ones, so the speeds are probably a little low.", "longitudinal_and_transverse_speeds_km_per_s": [2.35, 1.28], "at_300_k_w_per_m_k": 0.28, "at_high_temperature_w_per_m_k": 0.29}, "thermodynamics": {"method": "Our harmonic sums over the same r²SCAN+rVV10 modes of our DFT code, at constant volume.", "known_error": "They weren't checked against measurements. They leave out anharmonicity, expansion, the glass transition and the configurational entropy.", "heat_capacity_j_per_g_k": {"100 K": 0.239, "150 K": 0.294, "200 K": 0.326, "250 K": 0.346, "300 K": 0.358, "400 K": 0.371, "500 K": 0.378, "600 K": 0.382}, "vibrational_entropy_at_300_k_j_per_k_and_mole_of_atoms": 37.5, "zero_point_energy_mev_per_atom": 33.9}, "vibrations": {"method": "Our sums over the same harmonic r²SCAN+rVV10 modes and Allen–Feldman diffusivities of our DFT code, with the cells pooled. A participation ratio is 1 where all atoms share a mode's energy equally.", "known_error": "They weren't checked against measurements. In four cells of various glasses, VASP's wavenumbers agreed within about 5 cm⁻¹ (root mean square). So small a cell describes the lowest band poorly, and overstates a localised mode's participation ratio.", "columns": ["per cent of the modes", "their mean diffusivity in mm²/s", "per cent of the conductivity at 300 K", "their mean participation ratio at Γ", "per cent of the infrared intensity at Γ, by the Born charges of cells 2, 3, 4 and 5"], "by_wavenumber_per_cm": {"0 to 50": [15.3, 0.297, 46.9, 0.35, 1.8], "50 to 100": [21.0, 0.154, 33.4, 0.37, 6.0], "100 to 150": [15.2, 0.077, 11.8, 0.3, 8.3], "150 to 200": [11.4, 0.034, 3.8, 0.16, 10.0], "200 to 250": [7.1, 0.01, 0.7, 0.07, 7.2], "250 to 300": [5.6, 0.01, 0.5, 0.05, 12.7], "300 to 350": [7.5, 0.012, 0.8, 0.06, 16.6], "350 to 400": [10.4, 0.022, 1.8, 0.1, 30.5], "400 to 450": [3.6, 0.011, 0.3, 0.06, 5.9], "450 to 500": [2.4, 0.001, 0.0, 0.02, 0.8], "500 to 550": [0.4, 0.0, 0.0, 0.02, 0.2]}}, "dielectric_response": {"method": "Perturbation theory in r²SCAN+rVV10 by our DFT code, on one shifted k-point, with the ions' part from the harmonic modes at Γ. One soft mode can dominate that part in a cell, so these are medians over cells 2, 3, 4 and 5.", "known_error": "These weren't checked against measurements, and defect levels in a quenched cell's gap can inflate them. In 99 chalcogenide cells the electronic constant was a median 6% above that of a method in VASP, and the static one 9%. In cells 4 and 5, the program warned that the k-points may be too few for this response.", "electronic_dielectric_constant": 7.05, "static_dielectric_constant": 10.6, "mean_born_charges_e": {"Ge": 2.58, "S": -0.93, "Se": -0.45, "Te": 1.1}}, "run_times": ["r²SCAN+rVV10 relaxation, perturbation theory and Allen–Feldman sums in our DFT code, 2 runs (100 atoms): 719 to 846 s each on 16 vCPUs (AMD EPYC).", "r²SCAN+rVV10 relaxation, perturbation theory with a field and Allen–Feldman sums in our DFT code, 4 runs (100 atoms): 785 to 973 s each on 16 vCPUs (AMD EPYC)."]}